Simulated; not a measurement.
{"formula": "LaScTeO6", "space_group": "P-31c", "property": "large polarons", "method": {"name": "r²SCAN, by Fröhlich's model and Feynman's solution of it, from the band masses, the Born charges and the vibrations at Γ", "program": "dft", "known_error": "In our tests on six simple semiconductors and halides, the electrons' coupling lay within 20% of the value that follows from measurements in five (listed by Devreese, arXiv:cond-mat/0004497) and was half of it in CuCl (whose measured phonon we took from memory), and holes, edges of d or f bands and compounds of Pb, Bi or Po weren't tested."}, "notes": ["Spin–orbit coupling is left out. Where an edge is made of the levels of Te, other than s levels, it can change that carrier's mass severalfold, and the other values change with the mass.", "Masses are in electron masses, at the polar phonons' energy from each band edge, and α is the Fröhlich coupling. The model leaves out short-range forces, which can trap a carrier whatever its α.", "The remaining notes are on the crystal's structure and ground state.", "The gap in r²SCAN is typically 20 to 30% too narrow, by our tests."], "values": {"electron_frohlich_coupling": 3.13, "electron_polaron_binding_meV": 195, "electron_polaron_mass_m_e": 2.1, "hole_frohlich_coupling": 5.55, "hole_polaron_binding_meV": null, "hole_polaron_mass_m_e": null, "mean_longitudinal_polar_phonon_meV": 60}, "structure": {"cell": {"a": 5.348, "c": 10.247}, "sites": [["La", "2b", 0, 0, 0], ["Sc", "2c", "1/3", "2/3", 0.25], ["Te", "2d", "2/3", "1/3", 0.25], ["O", "12i", 0.0249, 0.3809, 0.6437]], "relaxed_in": "r²SCAN", "starting_structure": "a calculated one from the Alexandria database"}, "ground_state": {"method": "r²SCAN", "program": "dft", "energy_above_hull_meV_per_atom": 7, "magnetic_order": "none"}, "notes_on_the_results": {"notes": ["ε∞ is 3.75 and ε₀ is 15.4, and 1/ε∞ − 1/ε₀, as a mean over directions, is 0.202. The longitudinal polar modes that screen most lie between 19 and 90 meV. One mean stands for them only roughly.", "Electrons, at Γ: the conductivity mass is 1.0, and α uses ⟨√m⟩² = 0.95. Summed over the polar modes, α is 3.13, and with a mean phonon of 60 meV the length √(ħ/2mω) is 8.2 Å. The polaron is bound by 195 meV, and its mass is 2.1. Another valley at M, 0.13 eV further from the gap, is left out.", "Holes, at M: the conductivity mass is 4.1, and α uses ⟨√m⟩² = 3.0. Summed over the polar modes, α is 5.55, and with a mean phonon of 60 meV the length √(ħ/2mω) is 4.6 Å. The polaron is bound by 366 meV, and its mass is 22. The polaron's binding and mass count as no value, since so strongly coupled a carrier may well trap itself and hop, which a large polaron's model doesn't describe. Another valley at Γ, 0.14 eV further from the gap, is left out.", "Each band within 0.12 eV of an edge is calculated out to 0.4 Å⁻¹ from it, and interpolated smoothly between the calculated directions. The conductivity mass is from the carriers' mean squared speed in those bands, by Boltzmann's weights. Their kT is set to two fifths of the phonons' energy, so that a parabolic band's current would be carried at that energy.", "For the coupling and the range of masses, a band is taken as a parabola in each direction, which understates α and the polaron's mass where it flattens further out. Where it doesn't reach the phonons' energy, the parabola is fitted where it comes nearest to that, and is rough. In the coupling, a split-off band counts by its Boltzmann factor at 300 K, or is left out if it's over 0.04 eV away and flat in some direction. A polaron's mass is the conductivity mass times the factor that Feynman's whole solution gives for the ellipsoid that best fits its band."]}, "run_times": {"this_property": ["r²SCAN DFPT Γ-point phonons, permittivity and Born charges with their ground state (18 atoms, 48 k-points, further k-points of its own for the field's response): 35 s on 16 vCPUs (AMD EPYC).", "r²SCAN single point with band energies, 2 runs (18 atoms, 48 k-points): 8 s (bands at 56 k-points) and 12 s (bands at 98 k-points) on 16 vCPUs (AMD EPYC).", "r²SCAN single point with band energies, 5 runs (18 atoms, 48 k-points): from 8 s (bands at 1 k-point) to 11 s (bands at 6 k-points) on 4 vCPUs (AMD EPYC), summing to 48 s.", "Together these used 18 vCPU-minutes."]}}